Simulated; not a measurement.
{"formula": "K3Bi3USe8", "space_group": "R-3m", "property": "Bader charges", "method": {"name": "r²SCAN+rVV10, with Bader's analysis of the density", "program": "our DFT code", "known_error": "In our tests on over 100 crystals, our DFT code's and VASP's mean charges of an element differed by 0.01 e in the median, and by about 0.3 e at most, in perchlorates, where our DFT code's match a calculation with all the electrons."}, "notes": ["A Bader charge is not an oxidation state: in a salt it's usually smaller, and in an alloy it also counts how the atoms share the space.", "Our own script averages the atoms' charges, and gives any maximum of the density on a bond between two like atoms of a non-metal or metalloid to those atoms.", "The values leave out spin–orbit coupling.", "The remaining notes are on the crystal's structure and ground state.", "A partly filled 5f shell has several states in r²SCAN, and a calculation can end in one that is up to 0.1 eV per atom above the lowest, with another gap and another ranking of the magnetic orders.", "The ground state's moments on uranium are the spins alone, without the orbital moments that spin–orbit coupling brings. The real moments on uranium, and their order, may be quite different, or they may vanish.", "r²SCAN puts the filled 5f levels of uranium too high and the empty ones too low, so the real gap may be much wider than r²SCAN's.", "The ground state's band edges weren't searched for again with spin–orbit coupling, so its gap with that may be too wide. The ground state's two gaps alone don't show whether spin–orbit coupling has inverted the bands.", "With spin–orbit coupling a gap in r²SCAN+rVV10 is usually too narrow, unless the bands are inverted, so it needn't be nearer the real one than the gap without.", "r²SCAN+rVV10 can choose the wrong magnetic order, or give one to a crystal that really has none."], "caution": "The crystal's structure or ground state is in some doubt; see the notes after the results.", "values": {"mean_charges_e": {"K": 0.81, "Bi": 1.2, "U": 1.98, "Se": -1.0}, "mean_basin_volumes_Å3": {"K": 22.1, "Bi": 23.8, "U": 21.0, "Se": 38.3}}, "structure": {"cell": {"a": 8.442, "c": 23.144}, "sites": [["K", "9d", 0.5, 0, 0.5], ["Bi", "9e", 0.5, 0, 0], ["U", "3a", 0, 0, 0], ["Se", "6c", 0, 0, 0.2615], ["Se", "18h", 0.1621, 0.8379, 0.0692]], "relaxed_in": "r²SCAN+rVV10", "starting_structure": "a calculated one from the Alexandria database"}, "ground_state": {"method": "r²SCAN+rVV10", "program": "our DFT code", "energy_above_hull_meV_per_atom": 5, "magnetic_order": "antiferromagnetic"}, "notes_on_the_results": {"notes": ["The basins leave out 2% of the cell, where the density is under 0.001 electrons per bohr³.", "The remaining notes are on the crystal's structure and ground state.", "In its magnetic order, a distortion strains the crystal by up to 0.3%, which is averaged out in the structure that is given."]}, "run_times": {"this_property": ["Our DFT code, r²SCAN+rVV10 single point with Bader charges (30 atoms, 48 k-points, spin-polarised): 9.3 min on 16 vCPUs (Intel Xeon)."]}}